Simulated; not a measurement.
{"formula": "Tl5V2Cl12", "space_group": "P-1", "property": "relaxed structure and formation energy", "method": {"name": "r²SCAN+U+rVV10 (U = 1 eV on V)", "program": "our DFT code", "known_error": "On oxides and halides with a U in our tests, it missed measured formation enthalpies by 0.03 eV per atom and volumes by 2% on average. Its competing phases and elements may have used any of our builds. Put on one zero, their energies agreed within 0.13 meV per atom in nine of ten, but about one magnetic run in fifty ended in another state."}, "notes": ["A learned potential took the relaxation's first steps, and DFT finished it. No distortion of lower symmetry was looked for, except any that an order of spins or orbitals brings, so the crystal may be unstable against one.", "The values with spin–orbit coupling rest on a further run, with no atom moved and the spins started along c. All the others leave it out. In our tests on six compounds, our DFT code and VASP differed by 0.01 eV per atom on average in the coupling's effect on the formation energy.", "The hull is built from a list of measured and predicted phases of these elements, in the same method. Most of those were relaxed by a learned potential and then loosely by DFT, which in a few left the potential's cell as it was.", "The energies of the metals with a U, and of O₂, F₂ and Cl₂, each have a shift that is fitted to measured formation enthalpies.", "A label such as Tl1 counts that element's sites, in the structure's order.", "The formation energy is relative to hcp Tl, V's fitted energy and Cl₂'s fitted energy.", "Our list of phases has no other structure of this formula, so none was compared.", "Its gap is called direct or indirect in the zone of the magnetic cell, which is twice as large as the crystal's primitive cell and folds its bands.", "In our tests on five chlorides and bromides, the gap in r²SCAN with a U was up to 1.5 eV too narrow.", "r²SCAN+U+rVV10 can choose the wrong magnetic order, or give one to a crystal that really has none."], "caution": "Some of these results are doubtful; see the notes after them.", "structure": {"cell": {"a": 7.502, "b": 7.947, "c": 10.459, "alpha": 76.15, "beta": 78.94, "gamma": 70.4}, "sites": [["Tl", "1a", 0, 0, 0], ["Tl", "2i", 0.1128, 0.1952, 0.4853], ["Tl", "2i", 0.4964, 0.5195, 0.2779], ["V", "2i", 0.4239, 0.1238, 0.1382], ["Cl", "2i", 0.1768, 0.3783, 0.182], ["Cl", "2i", 0.2438, 0.4777, 0.5345], ["Cl", "2i", 0.2237, 0.9424, 0.2378], ["Cl", "2i", 0.3323, 0.1555, 0.9177], ["Cl", "2i", 0.372, 0.7113, 0.9659], ["Cl", "2i", 0.455, 0.919, 0.6646]], "relaxed_in": "r²SCAN+U+rVV10 (U = 1 eV on V)", "before_relaxation": {"source": "a calculated one from the Alexandria database", "space_group": "P-1", "cell": {"a": 7.886, "b": 8.376, "c": 10.585, "alpha": 80.43, "beta": 85.14, "gamma": 70.05}, "sites": [["Tl", "1a", 0, 0, 0], ["Tl", "2i", 0.1496, 0.2229, 0.4636], ["Tl", "2i", 0.496, 0.5359, 0.2764], ["V", "2i", 0.4396, 0.1276, 0.1364], ["Cl", "2i", 0.2062, 0.374, 0.1688], ["Cl", "2i", 0.2393, 0.5252, 0.5088], ["Cl", "2i", 0.2597, 0.9627, 0.2279], ["Cl", "2i", 0.3342, 0.1394, 0.9199], ["Cl", "2i", 0.3751, 0.7207, 0.957], ["Cl", "2i", 0.434, 0.9011, 0.668]]}}, "values": {"formation_energy_eV_per_atom": -1.227, "energy_above_hull_meV_per_atom": 82, "band_gap_eV": 0.13, "gap_is_direct": true, "least_direct_gap_eV": 0.13, "density_g_per_cm3": 4.54, "volume_Å3_per_atom": 29.79, "magnetic_order": "antiferromagnetic", "kind_of_order_is_decided_in_this_method": true, "net_moment_μB_per_formula_unit": 0.0, "formation_energy_with_spin_orbit_eV_per_atom": -1.181, "band_gap_with_spin_orbit_eV": 0.13, "dimensions_of_bonding": 3, "is_polar": false, "nearest_neighbours_Å": {"V–Cl": 2.3, "Tl–Cl": 2.92}, "neighbours": {"Tl1": "6 Cl (2 at 2.98, 2 at 3.04 and 2 at 3.12 Å)", "Tl2": "6 Cl at 2.92 to 3.46 Å [1 more Cl at 3.67 Å]", "Tl3": "8 Cl at 2.99 to 3.42 Å", "V": "6 Cl at 2.30 to 2.47 Å [VCl₆ octahedron, angles 84 to 94°]", "Cl1": "1 V at 2.31 Å and 2 Tl at 3.18 and 3.36 Å", "Cl2": "4 Tl at 2.92 to 3.04 Å", "Cl3, Cl5 and Cl6": "1 V at 2.30 to 2.36 Å and 3 Tl at 2.98 to 3.46 Å", "Cl4": "2 V at 2.46 and 2.47 Å (96° apart) and 2 Tl at 3.04 and 3.35 Å"}, "shortest_distances_of_other_pairs_Å": {"V–V": 3.67, "Tl–Tl": 3.93, "Tl–V": 3.97}, "lowest_mixture_of_other_formulas": [{"formula": "Tl3V2Cl9", "space_group": "P6_3/mmc", "share_of_atoms": 0.737, "formation_energy_eV_per_atom": -1.391, "structure_is_by_analogy": true}, {"formula": "Tl2Cl3", "space_group": "Pnma", "share_of_atoms": 0.263, "formation_energy_eV_per_atom": -1.08, "structure_is_from": "the Materials Project"}], "energy_above_that_mixture_meV_per_atom": 82}, "notes_on_the_results": {"notes": ["The crystal's relaxation moved far from the starting structure.", "Through its 6 Cl, Tl1 shares edges with 2 Tl and 4 V, and corners with 6 Tl (Tl–Cl–Tl 124 to 147°). Through its 6 Cl, Tl2 shares faces with 1 Tl and 1 V, edges with 2 Tl, and corners with 6 Tl (Tl–Cl–Tl 107 to 133°) and 1 V. Through its 8 Cl, Tl3 shares faces with 1 Tl and 1 V, edges with 3 Tl and 2 V, and corners with 7 Tl. Through its 6 Cl, V shares faces with 2 Tl, edges with 4 Tl and 1 V, and a corner with 1 Tl.", "Occupations of the d shells' natural orbitals, out of 1 for each spin, with U = 1 eV on V: V, majority 0.99, 0.74, 0.35, 0.29, 0.22 and minority 0.27, 0.25, 0.12, 0.09, 0.08.", "The electrons with a U may settle in several states, and this is the lowest that a search found in this cell.", "Spin–orbit coupling changes the gap by at most a third, and on average narrows the direct gaps by under a third of the least one, so the bands are taken not to be inverted by it. Its band edges weren't searched for again with spin–orbit coupling, so its gap with that may be too wide."]}, "run_times": {"relaxation_and_ground_state": ["The learned potential PET-OMat, first guess at the structure, which DFT may not use (19 atoms): 11 s on 4 vCPUs (AMD EPYC).", "Our DFT code, r²SCAN+U+rVV10 single point, 32 runs: from 15 s (38 atoms, 6 k-points, spin-polarised, light settings) to 4.3 min (19 atoms, 48 k-points, spin-polarised, light settings) on 16 vCPUs (Intel Xeon), summing to 33 min.", "Our DFT code, r²SCAN+U+rVV10 search for the lowest filling of the orbitals (19 atoms, 6 k-points, spin-polarised, light settings): 6.2 min on 4 vCPUs (Intel Xeon).", "Our DFT code, r²SCAN+U+rVV10 search for the lowest filling of the orbitals (38 atoms, 4 k-points, spin-polarised, light settings): 1.9 min on 16 vCPUs (Intel Xeon).", "Our DFT code, r²SCAN+U+rVV10 relaxation, 5 runs (spin-polarised): from 76 s (19 atoms, 75 k-points, 2 steps) to 5.3 min (38 atoms, 96 k-points, 5 steps) on 16 vCPUs (Intel Xeon), summing to 18 min.", "Our DFT code, r²SCAN+U+rVV10 single point with band energies, 3 runs (38 atoms, spin-polarised): from 66 s (12 k-points, bands at 10 k-points) to 3.0 min (96 k-points, bands at 17 k-points) on 16 vCPUs (Intel Xeon), summing to 6.9 min.", "Our DFT code, r²SCAN+U+rVV10+SOC single point with band energies (38 atoms, 12 k-points, bands at 10 k-points): 2.2 min on 16 vCPUs (Intel Xeon).", "Together these used 17 vCPU-hours."]}}